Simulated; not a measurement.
{"formula": "Ag3AsO4", "space_group": "P-43n", "property": "phonon spectrum", "method": {"name": "harmonic phonons by finite displacements in r²SCAN", "program": "Our DFT code for the forces and phonopy 4.13 for the interpolation, with our own scripts for the force constants and sums", "known_error": "In our tests of r²SCAN, 11 of 136 crystals with a measured structure had an imaginary mode, and in 7 crystals whose lowest mode was at 20i to 73i cm⁻¹, VASP's lay within 9 cm⁻¹ of it."}, "notes": ["The force constants are from frozen waves at 4 distinct wavevectors, on a superlattice that is at least 12 Å across. The softest waves were calculated again with more k-points.", "The electrons are smeared by 0.15 eV, which weakens any anomaly that comes from the Fermi surface.", "The zone's boundary is listed only where a wave doubles the cell.", "In a metal an imaginary mode can depend on the functional: in our test on a compound without moments, one of about 70i cm⁻¹ in r²SCAN was a real 75 in PBEsol.", "The k-points can move a metal's low modes far: in our tests a denser mesh raised one by half in one metal, and made a large imaginary one real in another.", "The dispersion's lines are in the reciprocal axes of the conventional cell, and run from Γ up to the wave that doubles the primitive cell. A point with * is interpolated, which is least sure for the lowest branches, and can make a real mode imaginary.", "A negative frequency is an imaginary one.", "The remaining notes are on the crystal's structure and ground state.", "A real form can lie above another if it is made at high pressure or temperature. DFT can also misrank two forms, as r²SCAN puts rutile above anatase, and hcp Co above bcc.", "r²SCAN puts Cu's and Ag's filled d levels too high, so such a compound's gap is typically 0.8 to 1.5 eV too narrow, and can close."], "caution": "Some of these results are doubtful; see the notes after them.", "values": {"has_imaginary_modes": true, "most_imaginary_frequency_cm-1": -28, "most_imaginary_at": "Γ", "highest_frequency_cm-1": 784, "optical_frequencies_at_gamma_cm-1": [-28, -28, -28, 44, 44, 44, 48, 48, 70, 81, 81, 81, 87, 87, 87, 132, 132, 132, 184, 184, 184, 186, 186, 186, 259, 259, 259, 316, 316, 378, 378, 378, 382, 382, 390, 390, 390, 751, 751, 751, 761, 764, 772, 772, 772], "frequencies_at_zone_boundary_cm-1": {"M": [-17, 12, 34, 36, 36, 39, 42, 42, 46, 56, 60, 60, 83, 83, 91, 97, 104, 108, 113, 120, 120, 165, 173, 178, 178, 232, 236, 236, 236, 252, 344, 344, 355, 355, 377, 381, 383, 383, 393, 414, 745, 752, 762, 762, 766, 766, 777, 784], "X": [-12, -12, 29, 29, 34, 34, 38, 38, 48, 48, 53, 53, 86, 86, 100, 100, 105, 105, 146, 146, 158, 158, 180, 180, 188, 188, 219, 219, 240, 240, 345, 345, 361, 361, 378, 378, 384, 384, 411, 411, 758, 758, 763, 763, 764, 764, 778, 778], "R": [36, 36, 36, 36, 36, 36, 59, 59, 59, 59, 59, 59, 83, 83, 83, 83, 133, 133, 138, 138, 138, 138, 138, 138, 232, 232, 232, 232, 232, 232, 351, 351, 351, 351, 387, 387, 387, 387, 387, 387, 762, 762, 762, 762, 762, 762, 767, 767]}, "dispersion_cm-1": {"(ζ, 0, 0)": {"ζ = 0": [-28, -28, -28, 0, 0, 0, 44, 44, 44, 48, 48, 70, 81, 81, 81, 87, 87, 87, 132, 132, 132, 184, 184, 184, 186, 186, 186, 259, 259, 259, 316, 316, 378, 378, 378, 382, 382, 390, 390, 390, 751, 751, 751, 761, 764, 772, 772, 772], "ζ = 1/4*": [-20, -20, 9, 17, 17, 42, 42, 42, 47, 55, 60, 60, 62, 82, 88, 88, 98, 98, 145, 148, 148, 172, 172, 180, 180, 199, 199, 230, 253, 253, 327, 336, 362, 377, 378, 378, 387, 387, 392, 409, 753, 753, 758, 761, 768, 769, 769, 779], "ζ = 1/2": [-12, -12, 29, 29, 34, 34, 38, 38, 48, 48, 53, 53, 86, 86, 100, 100, 105, 105, 146, 146, 158, 158, 180, 180, 188, 188, 219, 219, 240, 240, 345, 345, 361, 361, 378, 378, 384, 384, 411, 411, 758, 758, 763, 763, 764, 764, 778, 778]}, "(ζ, ζ, 0)": {"ζ = 0": [-28, -28, -28, 0, 0, 0, 44, 44, 44, 48, 48, 70, 81, 81, 81, 87, 87, 87, 132, 132, 132, 184, 184, 184, 186, 186, 186, 259, 259, 259, 316, 316, 378, 378, 378, 382, 382, 390, 390, 390, 751, 751, 751, 761, 764, 772, 772, 772], "ζ = 1/4*": [-15, -8, 12, 24, 33, 40, 42, 46, 53, 54, 62, 62, 67, 77, 80, 89, 99, 102, 141, 157, 158, 162, 168, 177, 178, 203, 205, 232, 248, 251, 336, 341, 358, 364, 379, 382, 384, 393, 393, 410, 750, 755, 762, 763, 764, 770, 773, 778], "ζ = 1/2": [-17, 12, 34, 36, 36, 39, 42, 42, 46, 56, 60, 60, 83, 83, 91, 97, 104, 108, 113, 120, 120, 165, 173, 178, 178, 232, 236, 236, 236, 252, 344, 344, 355, 355, 377, 381, 383, 383, 393, 414, 745, 752, 762, 762, 766, 766, 777, 784]}, "(ζ, ζ, ζ)": {"ζ = 0": [-28, -28, -28, 0, 0, 0, 44, 44, 44, 48, 48, 70, 81, 81, 81, 87, 87, 87, 132, 132, 132, 184, 184, 184, 186, 186, 186, 259, 259, 259, 316, 316, 378, 378, 378, 382, 382, 390, 390, 390, 751, 751, 751, 761, 764, 772, 772, 772], "ζ = 1/4*": [12, 12, 13, 34, 34, 45, 45, 46, 57, 57, 62, 64, 64, 72, 86, 93, 93, 94, 148, 148, 158, 167, 167, 171, 189, 202, 202, 241, 241, 252, 342, 342, 357, 357, 379, 381, 381, 395, 402, 402, 753, 753, 758, 764, 766, 773, 773, 776], "ζ = 1/2": [36, 36, 36, 36, 36, 36, 59, 59, 59, 59, 59, 59, 83, 83, 83, 83, 133, 133, 138, 138, 138, 138, 138, 138, 232, 232, 232, 232, 232, 232, 351, 351, 351, 351, 387, 387, 387, 387, 387, 387, 762, 762, 762, 762, 762, 762, 767, 767]}}, "density_of_states": {"bin_width_cm-1": 40, "percent_of_modes": [9, 17, 9, 6, 9, 5, 4, 0, 7, 11, 3, 0, 0, 0, 0, 0, 0, 0, 5, 12], "percent_imaginary": 2.4}, "mean_frequency_cm-1": null, "zero_point_energy_meV_per_atom": null, "vibrational_entropy_J_per_K_mol_atoms": null, "isochoric_heat_capacity_J_per_K_mol_atoms": null}, "structure": {"cell": {"a": 6.139}, "sites": [["Ag", "6c", 0.25, 0.5, 0], ["As", "2a", 0, 0, 0], ["O", "8e", 0.1601, 0.1601, 0.1601]], "relaxed_in": "r²SCAN", "starting_structure": "a calculated one from the Materials Project"}, "ground_state": {"method": "r²SCAN", "program": "our DFT code", "energy_above_hull_meV_per_atom": 9, "magnetic_order": "none"}, "notes_on_the_results": {"notes": ["There are imaginary modes at 3 of the 4 wavevectors that were calculated. The lowest calculated mode is 28i cm⁻¹ at Γ. It has 86% of its kinetic energy on Ag. Ag moves furthest. So the crystal, as calculated, would distort at 0 K, unless zero-point motion prevents it. Heat can make such a structure stable, which harmonic phonons can't show.", "The sums over the modes don't count as values, since they need every mode to be real. With every imaginary mode, which is 2.4% of all, taken as a real one of the same size, the sums over the zone give a mean frequency of 273 cm⁻¹, a zero-point energy of 50.9 meV per atom, and at 298 K an entropy of 33.8 and a heat capacity of 20.6 J/(K·mol of atoms). The lowest gap in the spectrum runs from 259 to 316 cm⁻¹.", "It's calculated as a metal, without LO–TO splitting, so if the real crystal has a gap, the top of each band of modes may be too low.", "The remaining notes are on the crystal's structure and ground state.", "The crystal lies 9 meV per atom above another structure of this formula, one built by analogy with a form of Ag₃VO₄, in space group C2/c."]}, "run_times": {"this_property": ["Our DFT code, r²SCAN single point, 2 runs (16 atoms): 13 s (432 k-points) and 22 s (6×6×6 k-mesh) on 4 vCPUs (AMD EPYC).", "Our DFT code, r²SCAN single point, 42 runs: from 14 s (16 atoms, 6×6×6 k-mesh) to 2.2 min (32 atoms, 216 k-points) on 16 vCPUs, summing to 42 min.", "phonopy, phonon spectrum and thermal properties from given force constants (16 atoms): 2 s on 4 vCPUs (AMD EPYC).", "phonopy, phonon density of states from given force constants (16 atoms): 1 s on 4 vCPUs (AMD EPYC).", "phonopy, phonon dispersion from given force constants (16 atoms): 1 s on 4 vCPUs (AMD EPYC).", "Together these used 11 vCPU-hours."]}}